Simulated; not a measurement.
{"formula": "Tm4O4(BO3)Cl", "space_group": "P2_1/c", "property": "point defect", "of": {"defect": "interstitial H"}, "method": {"name": "r²SCAN supercell at one k-point, searched from several starting structures in PBEsol, corrected for its size, and set against HSE06's band edges", "program": "VASP 6.6.1, with our DFT code for the band edges and the permittivity, and pydefect 0.10.1 for the correction", "known_error": "Hydrogen's levels were 0.07 eV from measured ones on average in eight semiconductors, though in wide gaps it came out deep where a shallow state is also seen; formation energies were 0.5 eV off for Schottky and Frenkel pairs, nearly all in halides, and a like calculation of neutral oxygen vacancies was 0.8 eV off."}, "notes": ["Charges from +1 to −1 were calculated, in a supercell of 104 atoms whose images lie 11.5 Å apart. There, at one mean-value k-point, away from Γ, VASP relaxed twelve defect structures with PBEsol, and then, with r²SCAN, the best at each charge that the defect held. A relaxation stops, often at its first step in the second functional, once it is predicted to gain under 4 meV more in the first or 8 meV in the second, and that gain is counted. One that runs out of steps may have up to 50 meV left. The size correction (after Kumagai and Oba) uses a static permittivity of 9.2 to 12.7 by axis.", "Aligned by the mean electrostatic potential, HSE06's valence-band top lies 0.73 eV below r²SCAN's, and its conduction-band bottom 0.27 eV above r²SCAN's, whose gap is 5.53 eV with the supercell's settings. The 4f electrons of Tm are held in the core, so any band edge, level or trapping that they would bring is left out. Unless it is said below, a deep level stays put while those edges move, so its depth changes by that edge's shift.", "The competing phases have Tm only as trivalent, so a real phase with another valence could raise the defect's least cost.", "Only its likeliest places were calculated, so a lower one may have been missed. Only the nearest neighbours are listed, so longer bonds may be left out. HSE06 often makes so wide a gap too narrow, by a few tenths of an eV or, in the widest, by over 2 eV, so levels may lie further from one edge or both than is given, and one just inside the true gap may be missed. The edges' error also passes into the formation energies of charged states, and of those with a shallow or localised carrier.", "The remaining notes are on the crystal's structure and ground state.", "Tm is calculated as trivalent, with its 4f electrons held in the core, so their moment and levels are left out. Its PAW file is pslibrary's, regenerated with an added f projector that was set by agreement with VASP.", "Tm's empty 4f level may really lie below the conduction band, and narrow the gap.", "The gap in r²SCAN is usually too narrow, unless a real 4f level lies inside it."], "values": {"host_band_gap_eV": 6.53, "stable_charges": [1, -1], "transition_levels": [{"charges": "+1/-1", "above_valence_band_eV": 3.6, "below_conduction_band_eV": 2.93}], "formation_energy_with_fermi_level_at_valence_band_top_eV": {"+1": -1.57, "-1": 5.63}, "formation_energy_with_fermi_level_in_mid_gap_eV": 1.7, "growth_for_these_energies": {"favours_the_defect": "most", "chemical_potentials_from_elements_at_0_K_eV": {"H": -0.71}, "in_equilibrium_with": ["H₂ gas at 1000 K and 1 bar"]}}, "structure": {"cell": {"a": 8.403, "b": 7.875, "c": 11.953, "beta": 118.92}, "sites": [["Tm", "4e", 0.0677, 0.1403, 0.4184], ["Tm", "4e", 0.0722, 0.6169, 0.4067], ["Tm", "4e", 0.295, 0.1239, 0.7768], ["Tm", "4e", 0.3178, 0.6147, 0.7778], ["B", "4e", 0.3701, 0.1317, 0.0859], ["O", "4e", 0.04, 0.1226, 0.5971], ["O", "4e", 0.0765, 0.6205, 0.5928], ["O", "4e", 0.1809, 0.1176, 0.2825], ["O", "4e", 0.1874, 0.6374, 0.2716], ["O", "4e", 0.2705, 0.1091, 0.9559], ["O", "4e", 0.3869, 0.2072, 0.6334], ["O", "4e", 0.4415, 0.5022, 0.6674], ["Cl", "4e", 0.3802, 0.6552, 0.0293]], "relaxed_in": "r²SCAN", "starting_structure": "a calculated one from the Materials Project"}, "ground_state": {"method": "r²SCAN", "program": "our DFT code", "energy_above_hull_meV_per_atom": 2, "magnetic_order_without_4f_moments": "none"}, "notes_on_the_results": {"notes": ["The level (+1/−1) takes more than one electron at once (negative U), and there the charge 0 lies 1.50 eV higher.", "At a charge of +1, it has 1 O at 1.00 Å. At a charge of −1, it has 1 B at 1.24 Å.", "With the Fermi level at the valence-band top, the formation energy is 3.53 eV at a charge of 0. By these runs that charge is never stable.", "H₂ is taken as no richer than at 1000 K and 1 bar, and all else is at 0 K. Steam and hydrogen's other gaseous compounds are counted only as solids at 0 K, so in a crystal that hydrogen reduces easily the true formation energy is higher. With the Fermi level less than 1.57 eV above the valence-band top, or less than 0.90 eV below the conduction-band bottom, its energy is below zero, so it would form until it had pushed the Fermi level back."]}, "run_times": {"this_property": ["Our DFT code, r²SCAN single point (52 atoms, 18 k-points): 16 s on 16 vCPUs (AMD EPYC).", "Our DFT code, HSE06 single point with band energies (52 atoms, 12 k-points, bands at 1 k-point): 3.5 min on 32 vCPUs (AMD EPYC).", "Our DFT code, r²SCAN single point with band energies (52 atoms, 30 k-points, bands at 4 k-points): 17 s on 16 vCPUs (AMD EPYC).", "Our DFT code, r²SCAN DFPT Γ-point phonons, permittivity and Born charges with their ground state (52 atoms, 18 k-points, 32-point k-mesh for the field's response in a reduced basis): 62 min on 16 vCPUs (AMD EPYC).", "pydefect, finite-size charge corrections, 12 runs: 2 to 3 s each on 4 vCPUs, summing to 30 s.", "Its runs, timed or not, include those on the perfect crystal, and any on an element, but not those behind its hull of competing phases."]}}